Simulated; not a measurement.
{"formula": "YbTe", "space_group": "Fm-3m", "property": "the elastic constants, and the bulk, shear and Young's moduli, in a hybrid", "method": {"name": "small strains in a hybrid, starting from the crystal as relaxed in r²SCAN0", "program": "dft", "run_in": "r²SCAN0", "as_run": ["The DFT code strained the relaxed crystal in r²SCAN0. Its stresses aren't corrected for its coarse k-mesh, since r²SCAN may not hold this insulator's state."], "in_general": "The crystal is strained slightly along each independent direction, in the hybrid that relaxed it and its own magnetic order. Each cell's atoms are relaxed on a coarse k-mesh, and r²SCAN's change of stress on a fine one corrects for that, except in a magnetic or correlated insulator, or where a strain nearly closes r²SCAN's gap. The moduli are Hill's means at 0 K. The DFT code relaxes the crystal and each strained cell's atoms, and gives the stresses. Our own scripts combine them and fit the constants."}, "caution": "Some of these results are doubtful; see the notes after them.", "structure": {"cell": {"a": 6.383}, "sites": [["Yb", "4a", 0, 0, 0], ["Te", "4b", 0.5, 0.5, 0.5]], "relaxed_in": "r²SCAN0", "starting_structure": "a measured one from the Crystallography Open Database"}, "values": {"bulk_modulus_in_GPa": 41, "shear_modulus_in_GPa": 29, "Young's_modulus_in_GPa": 70}, "notes_on_the_results": {"notes": ["The DFT code strained the relaxed crystal in r²SCAN0. Its stresses aren't corrected for its coarse k-mesh, since r²SCAN may not hold this insulator's state.", "Elastic constants in GPa (atoms relaxed under strains of about 1%): C₁₁ = 99.6, C₁₂ = 11.6, C₄₄ = 21.5.", "A polycrystal, by Hill's mean: bulk modulus 40.9 GPa, shear modulus 28.8 GPa, Young's modulus 70.0 GPa, Poisson's ratio 0.22."]}, "run_times": {"this_calculation": ["r²SCAN0 relaxation in a fixed cell for the elastic constants, 3 runs (2 atoms, 9×9×9 k-mesh, 1 step): 42 to 83 s each on 16 vCPUs (AMD EPYC), summing to 3.4 min."]}}